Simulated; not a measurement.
{"formula": "CuSnSbSe3", "space_group": "P2_1/m", "property": "Seebeck coefficient against doping and temperature", "of": {"carriers": "electrons"}, "method": {"name": "Boltzmann equation at a constant relaxation time, on r²SCAN's bands with spin–orbit coupling and without rVV10", "program": "The DFT code and BoltzTraP2 26.3.1", "known_error": "In our tests on 18 doped crystals with gaps under 1 eV in r²SCAN, it missed 76 measured coefficients by 24 μV/K in the median, and nine in ten by under 100. Our checks add no k-points between the lines that a note describes, so a value can occasionally be off by several times what they show, above all where many bands cross near an edge, as in a supercell."}, "notes": ["Each mass is that of one parabolic band with as many electrons and the same conductivity or Seebeck coefficient. Those are of the electrons alone, and count the undoped crystal's own among them.", "The values without an axis are for grains of all orientations side by side. In so low a symmetry the axes are the conductivity's principal ones, which are found anew at each doping and temperature.", "While one sign of carrier conducts, the coefficient depends on how the relaxation time changes with energy, and not on its length. The second set of values has scattering in proportion to the density of states, which in doped crystals missed measurements by more, nearly always falling short, and sometimes had the wrong sign.", "The highest power factor is sought among the dopings of 10¹⁷ to 10²¹ per cm³ that give the coefficient the carriers' own sign, and leave the Fermi level within 0.5 eV of the gap.", "Doping only moves the Fermi level in the static crystal's bands, which is crude at 10²¹ per cm³. Phonon drag and polarons are left out, and whether the crystal can be so doped or so heated isn't calculated.", "The remaining notes are on the crystal's structure and ground state.", "r²SCAN+rVV10 puts Cu's and Ag's filled d levels too high, so such a compound's gap is typically 0.6 to 1.1 eV too narrow, and can close."], "caution": "Some of these results are doubtful; see the notes after them.", "structure": {"cell": {"a": 8.389, "b": 4.002, "c": 8.897, "beta": 100.42}, "sites": [["Cu", "2e", 0.0664, 0.25, 0.0781], ["Sn", "2e", 0.1856, 0.25, 0.7679], ["Sb", "2e", 0.6731, 0.25, 0.6396], ["Se", "2e", 0.0996, 0.25, 0.362], ["Se", "2e", 0.5833, 0.25, 0.3305], ["Se", "2e", 0.7689, 0.25, 0.986]], "relaxed_in": "r²SCAN+rVV10", "starting_structure": "a calculated one from the Alexandria database"}, "values": {"net_doping_per_cm3": [1e+18, 1e+19, 1e+20, 1e+21], "seebeck_coefficient_microvolt_per_K": {"300 K": [-537, -342, -168, -48], "600 K": [-133, -404, -252, -90], "900 K": [-38, -137, -283, -125]}, "seebeck_coefficient_with_scattering_by_density_of_states_microvolt_per_K": {"300 K": [-451, -258, -103, -29], "600 K": [-17, -323, -190, -56], "900 K": [50, -34, -217, -81]}, "seebeck_coefficient_by_axis_microvolt_per_K": {"best conducting": {"300 K": [-537, -342, -164, -39], "600 K": [92, -418, -240, -79], "900 K": [102, 0, -281, -115]}, "second": {"300 K": [-543, -349, -181, -58], "600 K": [-358, -380, -275, -103], "900 K": [-220, -282, -286, -136]}, "third": {"300 K": [-527, -333, -161, -49], "600 K": [-193, -406, -249, -92], "900 K": [-52, -143, -283, -127]}}, "conductivity_over_relaxation_time_1e18_per_ohm_m_s": {"300 K": [0.086, 0.85, 7.6, 58], "600 K": [0.27, 0.74, 6.7, 55], "900 K": [1.8, 1.9, 6.2, 51]}, "conductivity_over_relaxation_time_by_axis_1e18_per_ohm_m_s": {"best conducting": {"300 K": [0.16, 1.5, 14, 89], "600 K": [0.38, 1.2, 11, 83], "900 K": [2.7, 2.6, 9.9, 76]}, "second": {"300 K": [0.069, 0.68, 6.2, 66], "600 K": [0.35, 0.7, 6.3, 63], "900 K": [2.1, 2.4, 6.5, 60]}, "third": {"300 K": [0.033, 0.32, 2.8, 20], "600 K": [0.09, 0.26, 2.4, 19], "900 K": [0.61, 0.65, 2.2, 18]}}, "undoped_seebeck_coefficient_microvolt_per_K": {"300 K": -2, "600 K": -9, "900 K": -26}, "undoped_seebeck_coefficient_with_scattering_by_density_of_states_microvolt_per_K": {"300 K": 66, "600 K": 92, "900 K": 60}, "undoped_seebeck_coefficient_by_axis_microvolt_per_K": {"best conducting": {"300 K": 418, "600 K": 206, "900 K": 112}, "second": {"300 K": -470, "600 K": -274, "900 K": -211}, "third": {"300 K": -191, "600 K": -90, "900 K": -41}}, "undoped_conductivity_over_relaxation_time_1e18_per_ohm_m_s": {"300 K": 0.0015, "600 K": 0.27, "900 K": 1.8}, "undoped_conductivity_over_relaxation_time_by_axis_1e18_per_ohm_m_s": {"best conducting": {"300 K": 0.0023, "600 K": 0.41, "900 K": 2.8}, "second": {"300 K": 0.0018, "600 K": 0.3, "900 K": 2.0}, "third": {"300 K": 0.0005, "600 K": 0.084, "900 K": 0.61}}, "undoped_carriers_of_each_sign_per_cm3": {"300 K": 8700000000000000.0, "600 K": 1.9e+18, "900 K": 1.5e+19}, "fermi_level_above_the_conduction_band_bottom_eV": {"300 K": [-0.09, -0.03, 0.04, 0.2], "600 K": [-0.21, -0.13, -0.01, 0.19], "900 K": [-0.23, -0.2, -0.07, 0.17]}, "conductivity_mass_in_electron_masses": {"300 K": [0.33, 0.33, 0.37, 0.49], "600 K": [0.41, 0.41, 0.42, 0.51], "900 K": [0.46, 0.47, 0.47, 0.55]}, "seebeck_mass_in_electron_masses": {"300 K": [1.4, 1.4, 1.6, 1.6], "600 K": [1.6, 1.6, 1.6, 1.6], "900 K": [1.6, 1.6, 1.6, 1.6]}, "highest_power_factor_over_relaxation_time_1e10_W_per_m_K2_s": {"300 K": 22, "600 K": 54, "900 K": 84}, "doping_at_that_power_factor_per_cm3": {"300 K": 2e+20, "600 K": 4e+20, "900 K": 6e+20}, "seebeck_coefficient_at_that_power_factor_microvolt_per_K": {"300 K": -132, "600 K": -152, "900 K": -159}, "gap_of_these_bands_eV": 0.43}, "ground_state": {"method": "r²SCAN+rVV10", "program": "dft", "energy_above_hull_meV_per_atom": 76, "magnetic_order": "none"}, "notes_on_the_results": {"notes": ["The undoped crystal's own electrons and holes change the coefficient by 10 μV/K or more up to 10¹⁹ per cm³ at 600 K and up to 10²⁰ at 900 K, and the second set's often at heavier doping and lower temperature too. Those values hang on the gap, and on giving electrons and holes the same relaxation time. r²SCAN usually makes a gap too narrow. HSE06 gives these bands a gap of 0.66 eV.", "The bands have a gap of 0.43 eV, against a gap of 0.45 eV without spin–orbit coupling.", "Within 0.3 eV of their bottom, the conduction bands have minima at a point near k = (0.19, 0.42, 0.35) (4 valleys) and at a point near k = (0.17, 0, −0.46) (2 valleys, 0.10 eV higher). Here k is in the reciprocal axes of the conventional cell. Valleys with a barrier of under 15 meV between them count as one. Where two bands cross, the interpolation can make the crossing look like a valley.", "The sums count the calculated bands' states within 1.2 eV of the band edges, with BoltzTraP2's limit on the Fermi function's argument (fd._FD_XMAX) set to 60. For the second set, our script finds the mean squared velocity at each energy in bins of 0.005 meV, on up to eight randomly shifted k-meshes.", "BoltzTraP2 interpolated the bands from 2,999 k-points that symmetry leaves distinct, and misses further points near the edges by about 2 meV. The crystal's lattice planes lie up to 8.7 Å apart, so each k-point near a band edge was put on a line of 12 across the zone, at right angles to those planes. As a check, the sums were repeated with lines of half as many, and with a Fourier series that is smoother from one line to the next, each time with other random shifts. That changes the given tables of Seebeck coefficients and conductivities by 4% or less, with a coefficient's size taken as at least 86 μV/K and at most 500.", "The undoped values hang on the gap, and the coefficient above all on the assumption that electrons and holes have the same relaxation time. At 300, 600 and 900 K the two sets disagree even in its sign, so the bands alone don't settle it. At 300 K they hold only for a perfect crystal, since a real one's defects can outnumber so few carriers."]}, "run_times": {"this_property": ["r²SCAN single point, 2 runs (12 atoms): 11 s (36 k-points) and 25 s (150 k-points) on 4 vCPUs (AMD EPYC).", "r²SCAN single point with band energies, 3 runs (12 atoms, 80 k-points): from 11 s (bands at 60 k-points) to 20 s (bands at 148 k-points) on 16 vCPUs (AMD EPYC), summing to 43 s.", "r²SCAN single point with band energies, 2 runs (12 atoms, 80 k-points): 11 s (bands at 15 k-points) and 25 s (bands at 30 k-points) on 4 vCPUs (AMD EPYC).", "r²SCAN+SOC single point with band energies, 7 runs (12 atoms, 72 k-points): from 45 s (bands at 137 k-points) to 1.7 min (bands at 125 k-points) on 16 vCPUs, summing to 8.1 min.", "r²SCAN+SOC single point with band energies, 11 runs (12 atoms, 72 k-points): from 90 s to 9.8 min (both of those: bands at 201 k-points) on 16 vCPUs (Intel Xeon), summing to 37 min.", "BoltzTraP2, band interpolation and Boltzmann transport, 2 runs (12 atoms, 11 bands): 1.8 min (2,344 irreducible k-points) and 2.2 min (2,999 irreducible k-points) on 16 vCPUs.", "BoltzTraP2, band interpolation and Boltzmann transport (12 atoms, 11 bands, 2,999 irreducible k-points): 1.8 min on 4 vCPUs (Intel Xeon).", "BoltzTraP2, band interpolation and search for valleys (12 atoms, 11 bands, 796 irreducible k-points): 20 s on 4 vCPUs (AMD EPYC).", "Together these used 14 vCPU-hours."]}}